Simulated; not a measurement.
{"formula": "Ni3(O2)4", "space_group": "R-3", "property": "band gap", "method": {"name": "HSE06, without phonons or spin–orbit coupling", "program": "dft"}, "notes": ["HSE06 exaggerates a metal's splitting of the spins, and can make a half-metal of one that really has no such gap, or no moments.", "The calculation keeps the crystal's symmetry, so it could miss a gap that needs orbitals or charges to order, or atoms to pair.", "The remaining notes are on the crystal's structure and ground state.", "r²SCAN+U can choose the wrong magnetic order, or give one to a crystal that really has none."], "caution": "Some of these results are doubtful; see the notes after them.", "structure": {"cell": {"a": 6.67, "c": 8.052}, "sites": [["Ni", "9d", 0.5, 0, 0.5], ["O", "6c", 0, 0, 0.0902], ["O", "18f", 0.0491, 0.4352, 0.0258]], "relaxed_in": "r²SCAN+U (U = 2.4 eV on Ni)", "starting_structure": "a calculated one from the Open Quantum Materials Database"}, "values": {"band_gap_eV": 0.0, "gap_of_one_spin_eV": 3.85, "sizes_of_the_largest_moments_within_atomic_spheres_μB": {"Ni": 1.73, "O": 0.23}}, "ground_state": {"method": "r²SCAN+U", "program": "dft", "energy_above_hull_meV_per_atom": 92, "band_gap_eV": 0.0, "magnetic_order": "ferrimagnetic"}, "notes_on_the_results": {"notes": ["It is a half-metal in HSE06: the minority spin has a gap of 3.85 eV, with the Fermi level about 0.8 eV above the gap's lower edge.", "In r²SCAN+U it isn't a half-metal.", "HSE06's run for the gap ends with other moments than the ground state's: the net moment per formula unit goes from 1.08 to 0.00 μB.", "The remaining notes are on the crystal's structure and ground state.", "In its magnetic order, a distortion strains the crystal by up to 0.2%, which is averaged out in the structure that is given.", "The crystal comes out as a metal with its U, which suits insulators: a U favours moments, and an order of charges or orbitals that would open a gap can be missed."], "on_the_method": {"known_error": "In our tests HSE06 and r²SCAN disagreed on which magnets are half-metals, as on Co₂MnSi and Co₂FeSi, and we have no test of one spin's gap against measurement."}}, "run_times": {"this_property": ["HSE06 single point with band energies, 2 runs (11 atoms, 128 k-points, bands at 4 k-points, spin-polarised): 6.3 to 9.4 min each on 16 vCPUs.", "PBEsol+U single point, 2 runs (11 atoms, 3×3×3 k-mesh, spin-polarised): 9 to 16 s each on 4 vCPUs (Intel Xeon).", "PBEsol+U search for the lowest filling of the orbitals (11 atoms, 3×3×3 k-mesh, spin-polarised, light settings): 7 s on 4 vCPUs (Intel Xeon).", "Together these used 4.2 vCPU-hours."]}}